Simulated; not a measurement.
{"molecule": "Mg(OH)2", "what": "The cross section and rate for the ionisation of dihydroxomagnesium by electrons, with its polarisability, in the gas", "formula": "H2MgO2", "ligands": {"OH": "hydroxo"}, "about": "Each species is calculated as one molecule in vacuum, in its lowest form found. Molecules are chosen to fill series, and some have never been made.", "series": ["The ions of M(OH)2, in the gas", "The ions of Mg(OH)X, in the gas", "The ions of MgX2, in the gas", "The ions of Mg(EtCp)₂₋ₙ(OH)ₙ, in the gas", "The ions of MgH₂₋ₙ(OH)ₙ, in the gas", "The ions of MgMe₂₋ₙ(OH)ₙ, in the gas", "The ions of MgEt₂₋ₙ(OH)ₙ, in the gas", "The ions of MgF₂₋ₙ(OH)ₙ, in the gas", "The ions of MgCl₂₋ₙ(OH)ₙ, in the gas", "The ions of MgBr₂₋ₙ(OH)ₙ, in the gas", "The ions of MgI₂₋ₙ(OH)ₙ, in the gas", "The ions of Mg(NMe2)₂₋ₙ(OH)ₙ, in the gas", "The ions of Mg(NEtMe)₂₋ₙ(OH)ₙ, in the gas", "The ions of Mg(OH)₂₋ₙ(OMe)ₙ, in the gas", "The ions of Mg(OH)₂₋ₙ(OEt)ₙ, in the gas", "The ions of Mg(OH)₂₋ₙ(OiPr)ₙ, in the gas"], "method": {"structure": "The lowest form found of the neutral, a singlet, from starts that the learned potential OrbMol-v2 proposed. It was relaxed in ωB97X-D3(BJ), in PySCF.", "cross_section": "The binary-encounter-Bethe (BEB) model of Kim and Rudd (Phys. Rev. A 50, 3954), a formula with no fitted constant, on the binding and kinetic energies of Hartree–Fock orbitals from PySCF 2.15.1. Those are in def2-TZVP. The level with the largest share (100%) of the orbital that ωB97X-D3(BJ)'s ion lacks is moved to ωB97M-V's vertical ionisation energy, as is any that lies above that, and the others keep Hartree–Fock's energies, which are often too deep. The rates depend strongly on those levels, so they're rougher than the peak. It's the total over all the ions that a collision gives, but leaves out excitation followed by autoionisation. Orbitals of like energies are listed together. Atoms beyond Ne have that basis uncontracted, and SBKJC core potentials, after Huo and Kim (Chem. Phys. Lett. 319, 576). Ionisation from those cores is left out.", "on_G₀W₀'s_levels": "The same sum, on ωB97X-D3(BJ)'s orbitals in that basis, with their binding energies from PySCF's G₀W₀ (density-fitted, by analytic continuation), and with no level moved. Each estimates a band of the photoelectron spectrum, without spin–orbit coupling, though beyond about 20 eV a real band often breaks up into satellites. Levels that DFT puts deeper than 40 eV only keep DFT's energies, and are marked so. A level's make-up is Löwdin's, in the free atoms' orbitals.", "dipole_and_polarisability": "ωB97M-V without its VV10 term, in PySCF, with all electrons in x2c-TZVPPall and diffuse functions. The polarisability is the electronic part alone, from the dipole in small static fields."}, "checks_against_measurements": ["On 13 measured peak cross sections of main-group molecules (etchants, CO2 and halides of Si, Ga, Ge and Sn), BEB on Hartree–Fock's levels is off by a mean of 1.54 Å² (20.6%), and it misses the limits that were set beforehand (20% in values, 50% in their differences, and 85% of those with the right sign). Its mean signed error is -9.8%, and its largest is 3.71 Å². Its differences between related molecules are 38% off, and 10 of the 11 that are clearly not zero have the right sign. On those 13, BEB on G₀W₀'s levels is off by 22.7%, and misses the limits too. On 7 more (alcohols, oxides of nitrogen and C2H2), which are too few to judge, the two are off by 12.5% and 20.6%, or 16.1% and 19.5% with a rough value for SiMe4.", "The rates, and the cross sections away from the peak, aren't checked.", "On 240 measured photoelectron bands up to 20 eV, of 50 small closed-shell molecules with no metal (matched in order), G₀W₀ is off by a mean of 0.24 eV (1.6%) and at most 1.0 eV, which passes the limit of 3% that was set beforehand. On 58 measured first bands of closed shells, many with heavy atoms, G₀W₀ is off by a mean of 0.15 eV (1.3%) and at most 0.5 eV, which passes the limit of 3% that was set beforehand. Radicals' aren't checked.", "On 16 measured polarisabilities (of hydrides, halides, three metallocenes and OsO4), ωB97M-V is off by a mean of 0.31 Å³ (3.6%), which passes the limit of 6% that was set beforehand, as do its trends. It had no case like this one, so this counts as unchecked."], "vertical_ionisation_energy_eV": {"ωB97M-V": 10.7, "PBE0-D3(BJ)": 10.15, "r²SCAN-D4": 9.82, "B2GP-PLYP-D3(BJ)": 10.68, "CCSD(T)": 11.0}, "Hartree–Fock_orbitals_[binding_eV,kinetic_eV,electrons]": [[12.1, 56.2, 4, "moved to the ionisation energy"], [12.2, 54.8, 4], [16.9, 51.8, 2], [17.4, 49.2, 2], [33.8, 72.7, 4], [557.5, 794.4, 4]], "BEB_cross_section_Å²": {"12 eV": 0.203, "15 eV": 1.01, "20 eV": 2.35, "30 eV": 4.27, "50 eV": 5.93, "70 eV": 6.4, "100 eV": 6.37, "200 eV": 5.26, "500 eV": 3.19, "1000 eV": 1.96}, "its_peak": {"eV": 82, "Å²": 6.45}, "BEB_rate_coefficient_for_Maxwellian_electrons_m³_per_s": {"kT = 2 eV": {"value": 1.4e-16, "with_the_methods'_highest_and_lowest_ionisation_energies": [1.3e-16, 2.2e-16]}, "kT = 3 eV": {"value": 1.3e-15, "with_the_methods'_highest_and_lowest_ionisation_energies": [1.1e-15, 1.7e-15]}, "kT = 5 eV": {"value": 8.4e-15, "with_the_methods'_highest_and_lowest_ionisation_energies": [7.9e-15, 1e-14]}, "kT = 10 eV": {"value": 4.4e-14, "with_the_methods'_highest_and_lowest_ionisation_energies": [4.2e-14, 4.9e-14]}}, "on_G₀W₀'s_levels": {"G₀W₀_levels_[binding_eV,kinetic_eV,electrons,make-up]": [[11.0, 56.1, 8, "98% O 2p"], [15.9, 53.7, 2, "79% O 2p"], [16.4, 50.2, 2, "75% O 2p"], [29.4, 73.4, 4, "78% O 2s"], [521.1, 793.9, 4, "100% O 1s", "DFT's"]], "BEB_cross_section_Å²": {"12 eV": 0.278, "15 eV": 1.18, "20 eV": 2.65, "30 eV": 4.64, "50 eV": 6.4, "70 eV": 6.87, "100 eV": 6.81, "200 eV": 5.6, "500 eV": 3.39, "1000 eV": 2.08}, "its_peak": {"eV": 80, "Å²": 6.91}, "BEB_rate_coefficient_for_Maxwellian_electrons_m³_per_s": {"kT = 2 eV": 1.7e-16, "kT = 3 eV": 1.4e-15, "kT = 5 eV": 9.4e-15, "kT = 10 eV": 4.8e-14}, "agreement": "Its first level, at 10.95 eV, is 2% above ωB97M-V's vertical ionisation energy. Its peak is 7% above that on Hartree–Fock's levels, and its rate at kT = 3 eV is 15% above theirs."}, "in_ωB97M-V": {"dipole_moment_D": 0.18, "mean_polarisability_Å³": 4.35}, "atoms_in_ωB97X-D3(BJ)_Å": "Mg 0.000 0.000 0.000; O 0.023 -1.745 -0.263; H 0.100 -2.612 -0.640; O -0.048 1.746 0.260; H -0.043 2.611 0.647", "run_times": ["ωB97X-D3(BJ) relaxations of a neutral species, with its vibrations, and its single points in four functionals and with spin–orbit coupling, and its ions at that structure, its Hartree–Fock orbitals and its dipole in small fields, in PySCF (5 atoms): 93 s on 4 vCPUs (AMD EPYC).", "ωB97X-D3(BJ) single points of a neutral and its cation, with the neutral's Hartree–Fock orbitals and G0W0 levels, in PySCF (5 atoms): 12 s on 4 vCPUs (AMD EPYC)."]}